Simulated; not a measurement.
{"formula": "Sn3O4", "space_group": "P4_2/mbc", "property": "point defect", "of": {"defect": "Sn vacancy", "site": ["Sn", "8h", 0.1482, 0.1657, 0]}, "method": {"name": "HSE06 supercell at one k-point, with the atoms held where r²SCAN left them after a search in PBEsol, and corrected for its size", "program": "VASP 6.6.1, with our DFT code for the band gap and the permittivities, and pydefect 0.10.1 for the correction"}, "notes": ["The remaining notes are on the crystal's structure and ground state.", "The gap in r²SCAN is typically 20 to 30% too narrow, by our tests."], "caution": "Some of these results are doubtful; see the notes after them.", "structure": {"cell": {"a": 8.679, "c": 6.221}, "sites": [["Sn", "4d", 0, 0.5, 0.25], ["Sn", "8h", 0.1482, 0.1657, 0], ["O", "8g", 0.3314, 0.8314, 0.25], ["O", "8h", 0.1002, 0.6245, 0]], "relaxed_in": "r²SCAN", "starting_structure": "a guess, made by putting other elements into another crystal's structure, and relaxing or resizing it with learned potentials"}, "values": {"host_band_gap_eV": 2.36, "stable_charges": null, "transition_levels": [{"charges": "0/-2", "above_valence_band_eV": null, "below_conduction_band_eV": null}]}, "ground_state": {"method": "r²SCAN", "program": "our DFT code", "energy_above_hull_meV_per_atom": 38, "magnetic_order": "none"}, "notes_on_the_results": {"notes": ["Charges from +2 to −2 were calculated, in a supercell of 56 atoms whose images lie 10.7 Å apart. There, at one mean-value k-point, away from Γ, VASP relaxed 18 defect structures with PBEsol, and then, with r²SCAN, the best at each charge that the defect held. A relaxation stops, often at its first step in the second functional, once it is predicted to gain under 4 meV more in the first or 8 meV in the second, and that gain is counted. One that runs out of steps may have up to 50 meV left. The size correction (after Kumagai and Oba) uses a static permittivity of 11.0 to 14.0 by axis. Of three sites it is on the one that is lowest at a charge of 0, by 0.20 and 2.10 eV in PBEsol. Its other charges were started only there, and on another site its levels may differ.", "VASP then ran HSE06 on two of the defect's structures and on the perfect cell, with the atoms held. Those are the states that were stable in r²SCAN or might become so, and the hybrid hasn't tested any other charge. The valence-band top is the perfect cell's highest level, moved by r²SCAN's step from its k-point to the true top, and the gap of 2.4 eV is HSE06's by our DFT code. These values leave out spin–orbit coupling, which hardly changes the ground state's gap.", "As the Fermi level rises through the gap, the defect's charge seems to go from 0 to −2. (0/−2) isn't settled: at a charge of −1, its hole might trap itself in so polar a crystal, and no distortion that would trap it was calculated. The charge of 0 may not be stable at all, since the state at a charge of −1 may lie lower. No positive state was found to be stable in the gap.", "Counting from the valence-band top, the study from r²SCAN's energies, in the same gap, has (0/−1) not settled; (−1/−2) not settled. Not all of that study's levels are settled.", "At a charge of 0, its 3 nearest O (at first 2.13 to 2.21 Å away) move by 0.1 to 0.3 Å outwards. At a charge of −2, its 3 nearest O (at first 2.13 to 2.21 Å away) move about 0.15 Å outwards.", "At a charge of 0 a carrier has a wide orbital, which in so small a cell gains up to 0.14 eV too much by exchange with itself, so it may be bound that much less.", "These further numbers aren't settled. By HSE06's own states, at 0 and −2, (0/−2) lies 0.36 eV above the valence-band top. The energy of so spread a hole depends on the cell. At its one k-point, the perfect crystal's highest filled level lies 0.06 eV below the valence-band top, and the hole gains up to 0.14 eV by exchange with itself.", "The study in r²SCAN has these doubts, which the hybrid hasn't tested. Two or more of the vacancy's holes can bond the anions around it in many ways, and the search began from few of those. In our tests on cations' vacancies a wider one lowered some states by over 1 eV, and changed the stable charges of 25 of 38, mostly by adding a positive one low in the gap. So at the charges that hold that many holes the energy may be too high, and a stable charge or a level may be missing or wrong.", "The remaining notes are on the crystal's structure and ground state.", "The crystal's relaxation began in space group Pbam with 28 atoms in the primitive cell, and ended within 0.03 Å of the higher symmetry of space group P4_2/mbc."], "on_the_method": {"known_error": "This sort of defect wasn't checked systematically, but donors' levels deeper than 0.1 eV were 0.3 eV from measured ones on average, and anion vacancies' 0.5 eV."}}, "run_times": {"this_property": ["Our DFT code, r²SCAN single point (28 atoms, 24 k-points): 21 s on 4 vCPUs (Intel Xeon).", "Our DFT code, r²SCAN single point (28 atoms, 72 k-points): 9 s on 16 vCPUs (Intel Xeon).", "Our DFT code, HSE06 single point with band energies (28 atoms, 36 k-points, bands at 1 k-point): 83 s on 32 vCPUs (Intel Xeon).", "Our DFT code, r²SCAN single point with band energies (28 atoms, 54 k-points, bands at 4 k-points): 8 s on 16 vCPUs (Intel Xeon).", "Our DFT code, r²SCAN DFPT Γ-point phonons, permittivity and Born charges with their ground state (28 atoms, 45 k-points, further k-points of its own for the field's response): 3.1 min on 16 vCPUs (Intel Xeon).", "pydefect, finite-size charge corrections, 16 runs: 2 to 3 s each on 4 vCPUs, summing to 33 s.", "Its runs, timed or not, include those on the perfect crystal, and the semilocal search for the defect's structures."]}}